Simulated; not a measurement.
{"formula": "Rb2NaCoF6", "space_group": "Immm", "property": "surface energy and band edges", "of": {"face": "(1 1 0)", "termination": "half a plane of Rb, with F at 0.18 Å beneath it as cut"}, "method": {"name": "r²SCAN+U (U = 2.3 eV on Co) on a slab", "program": "dft", "known_error": "Magnets with a gap are untested, and on ten faces of other crystals ionisation energies were on average 0.8 eV too low in r²SCAN and 0.4 eV off in HSE06, and up to 1.7 and 1.1 too low. No slab in those tests had a U."}, "notes": ["The slab was started in the crystal's magnetic order, and no other was tried at the face.", "The moments are sizes, for each element's outermost atoms, however deep those lie. Each is within a sphere whose radius is about 0.4 of its atom's shortest bond, so a change in that bond at the face changes the value by that alone.", "The cut leaves half of one plane on each side, and a face that ends in a whole plane can have very different values.", "The cut breaks 33.9 Rb–F (2.95 to 2.99 Å) and 5.7 Na–F (2.28 Å) bonds per nm², for the two new faces together.", "The slab is bare and stoichiometric. A learned potential (PET-OMat) chose its cut and starting positions, from which r²SCAN+U relaxed it, with its middle held. A reconstruction may have been missed.", "The remaining notes are on the crystal's structure and ground state.", "In our tests on five chlorides and bromides, the gap in r²SCAN with a U was up to 1.5 eV too narrow. We have tested no fluoride, whose gap may be several eV too narrow.", "r²SCAN+U can choose the wrong magnetic order, or give one to a crystal that really has none.", "With a U, an order of the d orbitals can distort a crystal far more than it really does."], "caution": "Some of these results are doubtful; see the notes after them.", "structure": {"cell": {"a": 5.897, "b": 5.955, "c": 8.448}, "sites": [["Rb", "4i", 0, 0, 0.2508], ["Na", "2b", 0, 0.5, 0.5], ["Co", "2d", 0.5, 0, 0.5], ["F", "4j", 0.5, 0, 0.269], ["F", "8n", 0.2262, 0.2697, 0]], "relaxed_in": "r²SCAN+U (U = 2.3 eV on Co)", "starting_structure": "a calculated one from the Materials Project", "slab": {"atoms": 100, "thickness_A": 21.0, "surface_cell": {"a": 8.38, "b": 8.45, "gamma": 90.0}}}, "values": {"surface_energy_J_per_m2": 0.49, "ionisation_energy_eV": 5.98, "electron_affinity_eV": 3.5, "gap_at_face_eV": 2.48, "tensile_surface_stress_averaged_over_directions_N_per_m": 0.4, "outer_atoms_move_out_from_slab_middle_A": {"Rb": -0.22}, "moment_within_spheres_of_topmost_atoms_μB": {"Co": 3.11}, "their_moment_within_spheres_in_the_crystal_μB": {"Co": 3.16}}, "ground_state": {"method": "r²SCAN+U", "program": "dft", "energy_above_hull_meV_per_atom": 0, "magnetic_order": "antiferromagnetic"}, "notes_on_the_results": {"notes": ["A calculation of the band edges in HSE06 failed.", "In the slab's middle, the orbitals that have a U started from the crystal's own filling. Near its faces they went on from a thinner slab's, which had started from that too. The free atoms were slightly shaken. Some or all of the outer Co ions ended in another filling than the crystal's. The outer ions' other fillings weren't searched, and one may lie lower.", "Another cut of this face gives 0.48 J/m², as the mean of its two sides.", "The remaining notes are on the crystal's structure and ground state.", "The crystal's structure is within 0.1 Å of space group Fm-3m.", "The crystal's relaxation began in space group Fm-3m with 10 atoms in the primitive cell, and didn't keep that symmetry."]}, "run_times": {"this_property": ["The learned potential PET-OMat, first guess at the structure, which DFT may not use (20 atoms): 12 s on 4 vCPUs (AMD EPYC).", "The learned potential PET-OMat, screening and relaxations of candidate slabs, 4 runs: from 84 s (at most 96 atoms, 1 face) to 13 min (at most 200 atoms, 5 faces) on 16 vCPUs (AMD EPYC), summing to 18 min.", "r²SCAN+U single point, 16 runs (spin-polarised, cell with vacuum): from 28 s (40 atoms, 9 k-points) to 5.2 min (100 atoms, 9 k-points) on 16 vCPUs (AMD EPYC), summing to 23 min.", "r²SCAN+U single point, 3 runs (20 atoms, spin-polarised): from 21 s (54 k-points) to 23 s (48 k-points) on 4 vCPUs (AMD EPYC), summing to 67 s.", "r²SCAN+U relaxation in a fixed cell, 13 runs (spin-polarised): from 40 s (20 atoms, 40 k-points, 6 steps) to 4.8 min (60 atoms, 6 k-points, cell with vacuum, 7 steps) on 16 vCPUs (AMD EPYC), summing to 31 min.", "r²SCAN+U single point with band energies, 5 runs (spin-polarised, cell with vacuum): from 3.2 min (60 atoms, 16 k-points, bands at 38 k-points) to 6.2 min (100 atoms, 9 k-points, bands at 20 k-points) on 16 vCPUs (AMD EPYC), summing to 23 min.", "r²SCAN+U single point with band energies (20 atoms, 24 k-points, bands at 1 k-point, spin-polarised): 17 s on 4 vCPUs (AMD EPYC).", "HSE06 single point with band energies (20 atoms, 24 k-points, bands at 1 k-point, spin-polarised): 23 s on 16 vCPUs (AMD EPYC).", "HSE06 single point, with its SCF unconverged, 3 runs (60 atoms, spin-polarised, cell with vacuum): from 14 min (4 k-points) to 29 min (6 k-points) on 16 vCPUs (AMD EPYC), summing to 57 min.", "HSE06 single point, unfinished, 2 runs (60 atoms, 4 k-points, spin-polarised, cell with vacuum): 5.0 to 20 h each on 16 vCPUs (AMD EPYC).", "HSE06 single point (40 atoms, 9 k-points, spin-polarised, cell with vacuum): 2.2 h on 16 vCPUs (AMD EPYC).", "Together these used 475 vCPU-hours.", "These runs were for 5 cuts of its faces together."]}}